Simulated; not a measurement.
{"formula": "Rb3Ce2PaS6", "space_group": "C2/m", "property": "band gap", "method": {"name": "HSE06, without phonons or spin–orbit coupling", "program": "dft", "known_error": "In our tests HSE06 left no gap in two magnets that are measured to have one of about 1 eV or more."}, "notes": ["The calculation keeps the crystal's symmetry, so it could miss a gap that needs orbitals or charges to order, or atoms to pair.", "The remaining notes are on the crystal's structure and ground state.", "Few compounds of Pa have been made, so a missing competing phase is likelier than usual.", "r²SCAN leaves the 4f electron of trivalent Ce at the Fermi level, which can make an insulator a metal. A partly filled 4f shell has several states in r²SCAN, and a calculation can end in one that is up to 0.1 eV per atom above the lowest.", "A partly filled 5f shell has several states in r²SCAN, and a calculation can end in one that is up to 0.1 eV per atom above the lowest, with another gap and another ranking of the magnetic orders.", "r²SCAN puts the filled 5f levels of protactinium too high and the empty ones too low, which can close a gap, and then makes its magnetic order unreliable.", "r²SCAN+rVV10 can give a metal moments that are too large, or that the real one lacks, and can choose the wrong order."], "caution": "Some of these results are doubtful; see the notes after them.", "values": {"band_gap_eV": 0.0}, "structure": {"cell": {"a": 7.265, "b": 12.576, "c": 7.997, "beta": 107.66}, "sites": [["Rb", "2a", 0, 0, 0], ["Rb", "4g", 0, 0.3309, 0], ["Ce", "4h", 0, 0.1674, 0.5], ["Pa", "2d", 0, 0.5, 0.5], ["S", "4i", 0.2433, 0, 0.6997], ["S", "8j", 0.2283, 0.3392, 0.7003]], "relaxed_in": "r²SCAN+rVV10", "starting_structure": "a calculated one from the Alexandria database"}, "ground_state": {"method": "r²SCAN+rVV10", "program": "dft", "energy_above_hull_meV_per_atom": 28, "band_gap_eV": 0.0, "band_gap_with_spin_orbit_eV": 0.0, "magnetic_order": "ferromagnetic", "kind_of_order_is_decided_in_this_method": false}, "notes_on_the_results": {"notes": ["It isn't counted as a half-metal in HSE06: the minority spin has a gap of 3.66 eV, but the Fermi level lies at or beyond its upper edge.", "HSE06's state is the lower of two that were found with the d or f orbitals filled differently, by 6 meV per atom.", "The remaining notes are on the crystal's structure and ground state.", "The ground state's moments on protactinium are the spins alone, without the orbital moments that spin–orbit coupling brings. The real moments on protactinium, and their order, may be quite different, or they may vanish.", "The magnetic order is undecided, since the states that were compared may fill their orbitals differently."]}, "run_times": {"this_property": ["HSE06 single point with band energies (12 atoms, 45 k-points, bands at 13 k-points, spin-polarised): 53 min on 16 vCPUs (AMD EPYC).", "HSE06 single point with band energies (12 atoms, 45 k-points, bands at 13 k-points, spin-polarised): 4.5 min on 32 vCPUs (AMD EPYC).", "PBEsol+U single point, 3 runs (12 atoms, 8 k-points, spin-polarised): 18 s to 2.8 min each on 4 vCPUs (Intel Xeon), summing to 4.1 min.", "PBEsol+U search for the lowest filling of the orbitals (12 atoms, 8 k-points, spin-polarised, light settings): 92 s on 4 vCPUs (Intel Xeon).", "Together these used 17 vCPU-hours."]}}